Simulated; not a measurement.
{"step": "SiF3CH3* → CH3* + SiF3*", "face": "Pt(111)", "about": "Part of a network of reactions for the thermal atomic layer deposition of Pt on itself. The slab was cut from the crystal at rev-vdW-DF2's lattice (a = 3.954 Å), and is 6.8 Å thick, with its lowest 50% of atoms held. In rev-vdW-DF2's tests of this slab with Cl, CO and an adatom, a finer k-mesh than the energies' moved an energy of adsorption by up to 0.02 eV (1.5%), a wider cell (where the site was the same) by 0.03 eV (1.7%), and more held layers by 0.04 eV (2.7%), where the percentages are of those energies' mean size.", "method": "Plane-wave PAW DFT in our DFT code. rev-vdW-DF2 made the structures and vibrations, from starts that learned potentials proposed, and r²SCAN+rVV10, optB88-vdW and RPBE are single points on those structures. optB88-vdW is close kin to rev-vdW-DF2, so their agreement shows little, and RPBE has no dispersion, so it binds large fragments too weakly. A star marks what is adsorbed. Each fragment is alone in its cell on a clean face, where a film that grows is crowded and rough. Energies are electronic, with no zero-point energy unless they say so. The slab is Pt76, with its lowest 38 atoms held, in a cell of 1.29 nm² by 25 Å, with a dipole correction. Its k-mesh is 2×2 shifted for structures and 3×3 shifted for energies, which are extrapolated from a Gaussian smearing of 0.2 eV. Each energy had a search for lower electronic states. rev-vdW-DF2's also tested for a magnet, and the other methods have spin only where it found one. Wavenumbers are with the slab held still, so by the reduced mass the stretch of a bond to one of its atoms is too low, by up to about half where that atom is much the lighter. Reactants and products are each at their lowest found, and apart, from runs that aren't among those timed here. For a metal complex that any cycle doses, a whole silane, H2, O2, O3 and N2O, that is only among the forms in which it lands from the gas. Free molecules and solids were relaxed in rev-vdW-DF2 too, in cells and meshes of their own, and each method has one cutoff for them and the slab. Atoms count as bonded within 1.22 times the sum of their covalent radii plus 0.1 Å, and hollows of different stacking aren't told apart.", "search": "The learned potential PET-MAD began 18 scans and 40 guesses with the bonds half made, and refined the lowest, which it also tried at 24 other places. Another learned potential climbed from 32 copies of the lowest tops. DFT tried 2 of the lowest paths, and a lower one may exist. Moves between sites and conformers are taken to be faster than the step. One calculator jumped between all these structures, which is the likely cause of any warning on its trajectory's energy.", "known_errors": ["Against 15 barriers of small molecules on Ru, Rh, Ir and NiAl, derived from measurements (three are those of functionals that match molecular beams, one of them RPBE), the mean absolute error was 0.41 eV (46% of the mean size) in rev-vdW-DF2, 0.50 (55%) in r²SCAN+rVV10, 0.35 (39%) in optB88-vdW and 0.16 (18%) in RPBE. On average rev-vdW-DF2 put the 7 from the gas 0.56 eV (77%) too low, the 5 splittings on the surface 0.29 eV (31%) too low and the 3 recombinations 0.28 eV (22%) too high. In rev-vdW-DF2, 29 differences between them of over 0.2 eV (0.87 on average) were 58% off, and 86% had the right sign. So rev-vdW-DF2 missed our pass mark (0.2 eV and 25%, with differences under 50% off and 85% right in sign). RPBE met it. Trends between faces are barely tested. No measured case had a halogen, a precursor or a large ligand, or was on Mo or a silicide.", "A random 162 steps were searched again on PET-MAD alone, about three times as hard and from another seed. In rev-vdW-DF2 its top was over 0.1 eV lower (about 14% of a typical barrier) in 24, and that much higher in 11. Only 10 of the lower ones were converged saddles that lead to the products, and those were at most 0.5 eV lower.", "As a test of the program alone, VASP made r²SCAN+rVV10 single points on the same structures for 1099 steps of smaller fragments without spin. Its barriers differed from our DFT code's by a mean 0.004 eV (0.6% of their mean size), and by at most 0.03."], "outcome": "The top is a saddle that was converged on DFT's forces, with a negative curvature along its mode. DFT relaxations from its two sides gave the structures before and after it. Those could stop at 0.05 eV/Å, so either may be a shelf and no true minimum.", "top_above_the_reactants_eV": {"rev-vdW-DF2": 1.22, "r²SCAN+rVV10": 1.05, "optB88-vdW": 1.3, "RPBE": 1.72, "range": "0.67 eV, 51% of their mean size (0.25 eV without RPBE)"}, "top_above_the_free_molecule_eV": {"rev-vdW-DF2": 0.91, "r²SCAN+rVV10": 0.61, "optB88-vdW": 0.89, "RPBE": 1.89, "range": "1.28 eV, 119% of their mean size (0.30 eV without RPBE)", "signs": "agree"}, "reaction_energy_eV": {"rev-vdW-DF2": -0.8, "r²SCAN+rVV10": -1.01, "optB88-vdW": -0.76, "RPBE": -0.41, "range": "0.60 eV, 81% of their mean size (0.25 eV without RPBE)", "signs": "agree"}, "rates": {"about": "By transition-state theory, at kT/h over the highest in free energy of the top and the two sides, with no tunnelling, diffusion or count of equivalent paths. Where two fragments meet, a constant is per site, and is to be multiplied by both coverages. The adsorbate's atoms vibrate harmonically on a rigid slab, with imaginary modes and those under 50 cm⁻¹ raised to that, which understates the entropy of what is loosely bound.", "°C": [200, 300, 400], "forward": {"rev-vdW-DF2_zero_point_change_to_the_top_eV": -0.05, "rev-vdW-DF2_prefactor_over_the_top_at_300_°C_per_s": "1.6e+11", "log10_rate_constant_per_s": {"rev-vdW-DF2": [-1.2, 1.0, 2.5], "r²SCAN+rVV10": [0.6, 2.4, 3.8], "optB88-vdW": [-2.1, 0.2, 1.9], "RPBE": [-6.5, -3.4, -1.3], "range": [7.1, 5.8, 5.1], "range_without_RPBE": [2.7, 2.2, 1.9]}}, "backward": {"rev-vdW-DF2_zero_point_change_to_the_top_eV": -0.04, "rev-vdW-DF2_prefactor_over_the_top_at_300_°C_per_s": "4.4e+11", "log10_rate_constant_per_s": {"rev-vdW-DF2": [-9.4, -5.7, -3.1], "r²SCAN+rVV10": [-9.9, -6.1, -3.5], "optB88-vdW": [-9.8, -6.1, -3.5], "RPBE": [-10.6, -6.7, -4.0], "range": [1.2, 1.0, 0.9], "range_without_RPBE": [0.5, 0.4, 0.4]}}, "from_the_gas": {"about": "Of an ideal gas that is trapped at every collision, and then either leaves or takes this step, on 15 sites a nm².", "collisions_per_site_and_s_at_10_Pa": [8100.0, 7300.0, 6800.0], "log10_chance_per_collision": {"rev-vdW-DF2": [-13.9, -12.1, -10.8], "r²SCAN+rVV10": [-10.7, -9.4, -8.6], "optB88-vdW": [-13.7, -11.9, -10.7], "RPBE": [-24.3, -20.7, -18.2], "range": [13.6, 11.3, 9.6], "range_without_RPBE": [3.2, 2.7, 2.2]}}}, "in_rev-vdW-DF2": {"apart": {"SiF3CH3*": "no bond to the slab", "CH3*": "C to 1 Pt", "SiF3*": "Si to 1 Pt"}, "along_the_path": {"before": {"eV_against_the_top_on_the_structures_mesh": -1.23, "parting_C1–Si5_Å": 1.83, "bonded": "no bond to the slab"}, "top": {"eV_against_the_top_on_the_structures_mesh": 0.0, "parting_C1–Si5_Å": 2.01, "bonded": "C to 1 Pt; Si to 1 Pt"}, "after": {"eV_against_the_top_on_the_structures_mesh": -1.95, "parting_C1–Si5_Å": 3.54, "bonded": "C to 1 Pt; Si to 1 Pt"}}, "at_the_top": {"bonds_to_the_slab_Å": {"C1–Pt(s)": [2.32], "Si5–Pt(s)": [2.52]}, "own_bonds_Å": {"C1–H2": 1.09, "C1–H3": 1.12, "C1–H4": 1.11, "C1–Si5": 2.01, "Si5–F6": 1.62, "Si5–F7": 1.61, "Si5–F8": 1.6}, "bader_charge_e": 0.11, "bader_charges_e": {"C1": -0.61, "H2": 0.08, "H3": 0.1, "H4": 0.09, "Si5": 2.97, "F6": -0.84, "F7": -0.84, "F8": -0.85}, "work_function_eV": {"clean": 5.95, "with_it": 5.92}, "d_band_centre_of_the_bonded_atoms_when_clean_eV": -2.18, "largest_move_of_a_slab_atom_Å": 0.44, "wavenumbers_cm-1": "154i 31 45 70 101 149 202 258 282 305 335 404 468 600 740 764 825 881 1186 1325 1333 2572 2926 3057", "structure_Å": "C1 0.00 0.00 2.50; H2 -0.41 -0.90 2.97; H3 -0.80 0.41 1.82; H4 0.11 0.83 3.21; Si5 1.97 -0.30 2.76; F6 3.13 -1.40 2.48; F7 1.68 -0.74 4.28; F8 2.69 1.13 2.90; Pt(s) 1.02 -0.22 0.43"}}, "notes": ["SiF3CH3* is taken as it lands from the gas, with no full bond from its Si to the slab. A form with one may be much lower, and may be the one in which it lands on another face.", "In RPBE the reactant lies above the free molecule at this structure, so that method's rates here mean little."], "run_times": ["a search for a fragment's poses with the learned potential PET-MAD (84 atoms): 487 s on 16 vCPUs (AMD EPYC).", "a search for a step's saddles with the learned potential PET-MAD (84 atoms): 2,271 s on 16 vCPUs (Intel Xeon).", "rev-vdW-DF2 search for a saddle and its ends in our DFT code, with the learned potential PET-MAD choosing the steps (84 atoms): 2,003 s on 16 vCPUs (Intel Xeon).", "rev-vdW-DF2 relaxation of a slab in our DFT code (76 atoms): 85 s on 16 vCPUs (Intel Xeon).", "rev-vdW-DF2 single point on a slab in our DFT code, with a search for lower electronic states, 3 runs (76 to 84 atoms): 26 to 715 s each on 16 vCPUs (AMD EPYC, Intel Xeon).", "r²SCAN+rVV10 single point on a slab in our DFT code, with a search for lower electronic states, 2 runs (76 to 84 atoms): 201 to 233 s each on 16 vCPUs (AMD EPYC).", "optB88-vdW single point on a slab in our DFT code, with a search for lower electronic states, 2 runs (76 to 84 atoms): 106 to 181 s each on 16 vCPUs (AMD EPYC, Intel Xeon).", "RPBE single point on a slab in our DFT code, with a search for lower electronic states, 2 runs (76 to 84 atoms): 81 to 88 s each on 16 vCPUs (Intel Xeon).", "searches for saddles and their ends with a learned potential, and not DFT (84 atoms): 27 s on one shared H100.", "rev-vdW-DF2 force constants of an adsorbate by finite differences in our DFT code, 2 runs (84 atoms): 1,065 to 1,113 s each on 16 vCPUs (Intel Xeon)."]}